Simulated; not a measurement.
{"formula": "Cs2CuPuI6", "space_group": "C2/m", "property": "effective masses", "method": {"name": "r²SCAN+rVV10 without spin–orbit coupling or phonons, as the bare bands' conductivity masses, averaged over each edge's carriers at 300 K", "program": "The DFT code and BoltzTraP2 26.3.1"}, "notes": ["A carrier's mass is the harmonic mean over directions.", "The distance to the next band is the least at one k-point, among the states within 0.1 eV of the edge.", "The moments are held in their order, which a real crystal may have lost at 300 K. Another order, even of nearly the same energy, can halve or double a heavy mass.", "Values are capped at 50 mₑ. A heavier mass is only rough, and the interpolation's noise can make it far too light.", "In reality an actinide's 5f bands are much changed by spin–orbit coupling and by correlation, which are left out, so the figures for any edge that is made of them are only a rough guide.", "The remaining notes are on the crystal's structure and ground state.", "r²SCAN binds monovalent Cu in halides too weakly against divalent Cu and the metal, by 0.3 to 0.5 eV for each Cu atom in our tests against measurement. So it makes the real CuCl, CuBr and CuI unstable, and halides with less Cu too stable.", "A partly filled 5f shell has several states in r²SCAN, and a calculation can end in one that is up to 0.1 eV per atom above the lowest, with another gap and another ranking of the magnetic orders. An order of the 5f electrons can distort a crystal far more here than it really does: in our tests it strained a cubic one by 3.5%.", "r²SCAN puts the filled 5f levels of plutonium too high and the empty ones too low, so the real gap may be much wider than r²SCAN's, as it was by 1.5 to 2 eV in our tests of three dioxides.", "With spin–orbit coupling a gap in r²SCAN+rVV10 is usually too narrow, so it needn't be nearer the real one than the gap without.", "r²SCAN+rVV10 can choose the wrong magnetic order, or give one to a crystal that really has none."], "caution": "Some of these results are doubtful; see the notes after them.", "structure": {"cell": {"a": 13.94, "b": 8.462, "c": 7.134, "beta": 92.78}, "sites": [["Cs", "4i", 0.3522, 0, 0.2329], ["Cu", "2a", 0, 0, 0], ["Pu", "2c", 0, 0, 0.5], ["I", "4i", 0.1533, 0, 0.8266], ["I", "8j", 0.1045, 0.2592, 0.2877]], "relaxed_in": "r²SCAN+rVV10", "starting_structure": "a calculated one from the Alexandria database"}, "values": {"electron_mass_mₑ": 18, "electron_masses_by_direction_mₑ": {"along b": 12, "along c": 13, "normal to the bc plane": "over 50"}, "electron_density_of_states_mass_mₑ": 12, "effective_density_of_conduction_states_at_300_K_per_cm3": 1e+21, "distance_to_the_next_conduction_band_of_its_spin_eV": 0.0, "hole_mass_mₑ": 13, "hole_masses_by_direction_mₑ": {"along c": 6.5, "along b": 14, "normal to the bc plane": "over 50"}, "hole_density_of_states_mass_mₑ": 6.5, "effective_density_of_valence_states_at_300_K_per_cm3": 4.1e+20, "distance_to_the_next_valence_band_of_its_spin_eV": 0.07}, "ground_state": {"method": "r²SCAN+rVV10", "program": "dft", "energy_above_hull_meV_per_atom": 29, "magnetic_order": "antiferromagnetic", "kind_of_order_is_decided_in_this_method": false}, "notes_on_the_results": {"notes": ["Electrons: 11.8 mₑ along b, 12.6 along c and 210 normal to the bc plane, with a harmonic mean of 17.8. Their density-of-states mass, with all bands and valleys, is 11.7 mₑ. At the edge's own wavevector, the next band of its spin lies 0.11 eV higher. Among the states within 0.1 eV of the edge, that vertical distance falls to zero.", "Holes: 6.51 mₑ along c, 13.9 along b and 290 normal to the bc plane, with a harmonic mean of 13.1. Their density-of-states mass, with all bands and valleys, is 6.48 mₑ. At the edge's own wavevector, the next band of its spin lies 0.19 eV lower. Among the states within 0.1 eV of the edge, that vertical distance falls to about 0.07 eV.", "The gap of these bands, 0.93 eV, is well under HSE06's, 2.57, so their edges may be other states than the real ones, or have other shapes.", "The magnetic cell is twice as large as the crystal's primitive cell. That folds the bands, so the next band can be the same one, brought from another wavevector.", "The remaining notes are on the crystal's structure and ground state.", "The crystal's relaxation began in space group P-3m1 with 10 atoms in the primitive cell, and didn't keep that symmetry.", "The ground state's moments on plutonium are the spins alone, without the orbital moments that spin–orbit coupling brings. The real moments on plutonium, and their order, may be quite different, or they may vanish.", "The magnetic order is undecided, since the lowest states are too close to rank with confidence.", "The gap depends on the order: in r²SCAN+rVV10 and on the same k-points, another state, with a net moment of 5.0 μB per formula unit, has a gap that is 0.05 eV narrower.", "The ground state's band edges weren't searched for again with spin–orbit coupling, so its gap with that may be too wide."], "on_the_method": {"known_error": "We have no test on magnets or on bands as narrow as its electrons' and holes', whose masses depend strongly on the functional, and whose real carriers often hop as small polarons."}}, "run_times": {"this_property": ["r²SCAN+rVV10 single point with band energies, 4 runs (20 atoms, 72 k-points, spin-polarised): from 4.5 min to 17 min (both of those: bands at 320 k-points) on 16 vCPUs, summing to 36 min.", "BoltzTraP2, band interpolation and Boltzmann transport (20 atoms, 14 bands, 147 irreducible k-points): 3 s on 4 vCPUs (AMD EPYC).", "Together these used 9.5 vCPU-hours."]}}